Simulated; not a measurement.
{"property": "binding energies and charge levels of a defect pair", "host": "germanium", "formula": "Ge", "space_group": "Fd-3m", "defect": "C on a site of Ge next to Sb on a site of Ge", "symbol": "C_Ge–Sb_Ge", "method": "The defects' values and the gaps are calculated by DFT, and not measured. The main ones are the hybrid HSE06's, with r²SCAN's beside them where those were obtained. The program is the DFT code, a plane-wave PAW code, at 420 eV, with one mean-value k-point in each supercell. In every functional the cell is held at r²SCAN's lattice, and the host's sites and the distances between them are r²SCAN's. At each charge r²SCAN relaxed many starts in the small cell (sites, bonds made or broken, spins and random moves), and the best of those in the main cell. HSE06 then relaxed the best few at the charges that might be stable, with further starts where a carrier might settle on one atom. In the main cell the lowest states' energies add r²SCAN's change from that k-point to a 2×2×2 mesh. Charged cells have Kumagai and Oba's correction (Phys. Rev. B 89, 195205), by our own code, with the static permittivity. Band edges are the perfect crystal's in the same functional, a hybrid's from a coarse mesh plus r²SCAN's change to a fine one, and they aren't shifted to the measured gap. As a check of the size, r²SCAN's lowest structures were relaxed again in the large cell. There is no spin–orbit coupling, dispersion term or vibrational energy. Each run's spin is collinear and fixed. Open shells with no net spin were tried only on dangling bonds in a covalent crystal, or where some moments had turned over by themselves. Holes on separate anions were mostly tried only with parallel spins, so their net spin is undecided.", "known_error": "Against 60 measured levels of pairs, most of them in Si and none a deep one in an oxide, this method's HSE06 missed by 0.09 eV on average and by at most 0.42, so close levels or spins may be in the wrong order, and 14 of the 60 came out metastable or at or beyond a band's edge. Against 18 measured binding energies HSE06 missed by 0.21 eV on average and by at most 0.74, nearly always binding too strongly. Other functionals' values weren't checked against measurements. Levels in wide-gap oxides and nitrides are probably less sure, since they move with the share of exact exchange. The large cell moved about 95% of r²SCAN's levels and bindings by 0.09 eV or less, though it tends to move a layered host's further. Searching 61 defects again, with three times the random moves, found a lower state in HSE06 for 5 of them, by 0.2 to 0.5 eV, and at 7 of 183 stable charges.", "definitions": "The two parts are nearest neighbours of their kinds of site, and an interstitial lies beside its partner or on an atom beside it. A binding energy is the separate parts' energy less the pair's, so it's positive where they attract. At a fixed charge the parts share it in the cheapest way that their counted states allow, which may leave a hole (h⁺) or an electron (e⁻) to the crystal. At a given Fermi level each has its own stable charge, and electrons come and go at that level. A neutral defect is the lowest of its neutral state and its charged ones with their carriers given to the crystal, at the band's edge or self-trapped. Each charge has the lowest sites, shape and spin that were found for it, so a level may join states on unlike sites. Levels are thermodynamic. Stable charges, structures and unlabelled values are HSE06's. A level at or just beyond an edge is of a localised state, and may lie inside the real gap, above all where HSE06's is too narrow. Another functional's values are for the same charges, from its own valence band, and may lie outside its own gap. They're left out where no such state was obtained in it, or its lowest isn't counted. A state isn't counted if a carrier has over 30% of its weight spread on the far half of the atoms, so shallow, hydrogen-like levels are missing, and such a donor or acceptor shows as charged across the gap. Nor is one in which the host breaks down at an extreme charge, by joining its anions with more holes than the parts bring or by further atoms leaving their sites, though most that have a milder charge's shape do count, as do most pairs with v_O at +2. Such states weren't searched in full. A state's energy is its cell's less the perfect cell's, with its electrons exchanged at the valence band's top and no reservoir for its atoms. Its nearest atoms are in Å from its middle. An atom's moment is the spin in its share of the cell, which can be a neighbour's dangling bond's. A small v is a vacancy.", "notes_with_values_in_HSE06_unless_they_name_another_method": [], "band_gap_eV": {"HSE06": 0.75, "r2SCAN": 0.35}, "binding_energies": {"at_fixed_charge": [{"reaction": "C_Ge(0) + Sb_Ge(+1) → C_Ge–Sb_Ge(+1)", "binding_eV": {"HSE06": -0.02, "r2SCAN": 0.01, "r2SCAN_in_the_large_cell": -0.01}}], "by_fermi_level_in_HSE06": [{"fermi_level": "the valence band's top", "reaction": "C_Ge(0) + Sb_Ge(+1) → C_Ge–Sb_Ge(+1)", "binding_eV": {"HSE06": -0.02}}, {"fermi_level": "mid-gap", "reaction": "C_Ge(0) + Sb_Ge(+1) → C_Ge–Sb_Ge(+1)", "binding_eV": {"HSE06": -0.02}}, {"fermi_level": "the conduction band's bottom", "reaction": "C_Ge(0) + Sb_Ge(+1) → C_Ge–Sb_Ge(+1)", "binding_eV": {"HSE06": -0.02}}], "between_neutral_defects_in_HSE06": {"binding_eV": {"HSE06": -0.02}, "with_their_carriers_in_the_crystal": ["C_Ge–Sb_Ge(+1)", "Sb_Ge(+1)"]}, "further_apart_in_r2SCAN": {"charge": 1, "about": "Some pairings beyond nearest neighbours, on the nearest pair's kinds of site, each relaxed once at its spin, with no search. A negative energy means that it's bound more strongly.", "pairings": [{"sites_apart_Å": 4.01, "energy_above_the_nearest_pair_eV": {"r2SCAN": -0.06}}, {"sites_apart_Å": 4.71, "energy_above_the_nearest_pair_eV": {"r2SCAN": 0.0}}, {"sites_apart_Å": 5.68, "energy_above_the_nearest_pair_eV": {"r2SCAN": -0.02}}]}}, "stable_charges_in_HSE06": [1], "charge_transition_levels": [], "parts_alone": {"C_Ge": {"stable_charges_in_HSE06": [0], "charge_transition_levels": []}, "Sb_Ge": {"stable_charges_in_HSE06": [1], "charge_transition_levels": []}}, "states": [{"method": "HSE06, with r²SCAN's change to the finer mesh in its energy", "charge": 1, "stable_for_fermi_levels_eV": [0.0, 0.75], "net_spin_μB": 0, "structure": "One C lies on a 4-fold site of Ge, with 3 Ge at 2.10 Å and 1 Sb at 2.26 Å. One Sb lies 0.32 Å from a 4-fold site of Ge, with 1 C at 2.26 Å and 3 Ge at 2.67 to 2.68 Å. Those two atoms are 2.26 Å apart.", "energy_eV": {"HSE06": 1854.864}, "of_which_Kumagai_Oba_correction_eV": 0.061, "nearest_atoms": ["C 0.65 0.65 -0.65", "Sb -0.65 -0.65 0.65", "Ge -0.62 1.83 -1.83", "Ge 1.83 -0.62 -1.83", "Ge 1.83 1.83 0.62", "Ge -2.29 -2.29 -0.69", "Ge 0.68 -2.29 2.29", "Ge -2.29 0.69 2.29"]}], "search": {"charges_tried": [-1, 0, 1, 2, 3], "r2SCAN_relaxations_in_the_small_cell": 178, "r2SCAN_relaxations_in_the_main_cell": 5, "HSE06_relaxations": 1}, "host_crystal": {"lattice": "relaxed in r²SCAN", "primitive_cell_Å": ["0.0000 2.8377 -2.8377", "-2.8373 -2.8377 0.0000", "0.0000 2.8377 2.8377"], "atoms_Å": ["Ge -2.1280 0.7094 -2.1283", "Ge -0.7093 2.1283 2.1283"], "static_permittivity_in_r2SCAN_xx_yy_zz": [17.6, 17.6, 17.6], "supercells": {"small": {"atoms": 64, "nearest_image_Å": 11.3}, "main": {"atoms": 216, "nearest_image_Å": 17.0, "matrix": [[3, 6, 3], [3, 0, 3], [3, 0, -3]], "k_point": [0.23, -0.23, -0.25]}, "large": {"atoms": 440, "nearest_image_Å": 23.7}}}, "run_times": ["search of many r²SCAN relaxations, four at a time, in the small cell, 8 runs (64 atoms): 577 to 1,371 s each on 16 vCPUs (AMD EPYC).", "r²SCAN relaxation, in the main cell: 79 s on 32 vCPUs (AMD EPYC).", "r²SCAN relaxation, in the main cell, 8 runs: 6 to 11 s each on one H100.", "HSE06 band edges, in the primitive cell (2 atoms): 10 s on 32 vCPUs (AMD EPYC).", "r²SCAN band edges, in the primitive cell, 2 runs (2 atoms): 6 to 20 s each on 32 vCPUs (AMD EPYC).", "HSE06 relaxation, in the main cell, 2 runs: 16 to 19 s each on one H100.", "r²SCAN single point, in the main cell on 2×2×2 k-points: 239 s on 32 vCPUs (AMD EPYC).", "r²SCAN single point, in the main cell on 2×2×2 k-points, 5 runs: 12 s each on one H100.", "r²SCAN single point, in the main cell: 5 s on one H100.", "r²SCAN relaxation, in the large cell, 2 runs: 14 to 16 s each on one H100."]}